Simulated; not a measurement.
{"film": "amorphous InGaZnO₄", "gas": "H₂S", "bond": "Zn–O", "reaction": "Zn–O + H₂S → Zn–SH + H–O", "method": "Plane-wave PAW DFT in VASP 6.6.1, at Γ, in fixed periodic cells with one molecule and no spin. The learned potential PET-MAD, with D3(BJ), proposed paths from each bond's roomiest sides, chose the bonds that DFT repeats, and chose the optimiser's steps. r²SCAN+rVV10 converged every minimum and saddle on its own forces at 400 eV, and relaxed down both sides of each saddle. Vibrations, and the energies that an outcome or a doubt quotes, are also at those settings. The other energies are single points at those structures, at 600 eV and with harder PAW datasets for most non-metals, in r²SCAN+rVV10, r²SCAN, rev-vdW-DF2 and PBE0-D3(BJ), of which the last three may prefer other structures. The top and the products were also tried as a triplet and with opposed spins, in r²SCAN+rVV10.", "cells": "The film is modelled by 6 periodic cells, with no surface, which were chosen from 8 for a low energy and a wide gap. First the learned potential PET-MAD-S 1.6 quenched them from the melt at a median of about 60 K/ps, with springs to keep hot anions from pairing. r²SCAN, in an earlier build of our DFT code, then aged each by keeping whichever of over 100 local disturbances lowered it, and r²SCAN+rVV10 relaxed it to zero stress. This record uses 3 of them, with their atoms relaxed again in VASP.", "atoms_in_a_cell": {"Ga": 15, "In": 15, "O": 60, "Zn": 15}, "check_against_measurements": "These reactions missed our check against the literature, which is thin, and covers only H₂O and H₂ at Si–O, Ge–O, Si–Si and Si–N. With zero-point energies, r²SCAN+rVV10's lowest energies of reaction were 0.5 to 1.6 eV under four measured enthalpies, in silica, a sodium silicate and amorphous silicon, with one sign right. That mean error of 1.1 eV, or 530% of their size, misses both our first mark of 35% and the looser 0.3 eV that replaced it. Looking afterwards, we found each measured value between our lowest and typical ones, so these quickly made cells' most strained bonds are probably weaker than those that such measurements see. Only two of three measured orders were right, as H₂ came out harder to free from silicon than from its nitride. Two barriers met their mark of 25% on average, which says little: H₂'s release from silicon was 36% too high, and SiO₂'s typical barrier for H₂O matched a value that a model only extrapolates from the growth of cracks.", "known_errors": "In 14 such reactions of small molecules, all four functionals put the top too low against CCSD(T), by 0.16 to 0.23 eV on average (12 to 18%). So their agreement doesn't bound the error, and a rate may be 10³ to 10⁴ times too high at 25 °C, though tunnelling would raise the true one. Their energies of reaction were 0.03 to 0.05 eV off (4 to 8%). At 26 bonds in films, none of them a sulphide or selenide, our second DFT code agreed in r²SCAN+rVV10 to about 0.01 eV (1 to 2%). So did a 2×2×2 mesh, but for In₂O₃ and silicon's Si–Si, where it was 0.05 to 0.08 eV higher (3 to 13%). The search can miss the molecule's lowest pose near a bond, which leaves a barrier too low. The rest is by the learned potential. In a cell twice as wide, tops moved by 0.05 eV on average (3%) and products by 0.08 eV (13%), mostly down. The choice of random bonds leaves a typical value unsure by about 0.2 eV (11% of a top, and 27% of an energy of reaction), and a lowest value depends on these cells' few most strained bonds. The search is less sure in a film with a metal. In three of six such cases, twice the effort found a top or products 0.3 to 0.4 eV lower (about half the lowest values' mean size). It moved medians by up to 0.4 eV (45% of their mean size) for H₂O, and by up to 1.9 eV (160%) for HBr in Al₂O₃, so a large molecule's typical values in a dense film mean little.", "definitions": "The molecule H–Y splits across one of the film's bonds M–X, to give M–Y and X–H. Here M is Zn, X is O, and Y is the molecule's S. At a metal, Y usually ends among several cations, of which M is only one and needn't be the nearest, so a film's different bonds can give much the same products. Energies over the free gas include the strain of making room in a cell of fixed volume, which a surface would spare, and which can outweigh the bonds' own energies in a dense film or for a large molecule. The molecule reacts alone, inside the film. A second molecule, a surface, a charge or a radical can lower the barrier greatly. Other reactions, as where H goes to an atom that isn't bonded to M, weren't searched, and may be easier or end lower. These products too may lie lower once they have moved further apart. The top is the path's highest saddle, and the barrier counts from the lowest minimum found before it, which is usually the intact molecule near the bond or bound to M. Its way through the film to that minimum isn't included, and may be the slower step. The potential also proposed other forms of the molecule and of the products near the path's two ends, and the ways between those and the path weren't followed. The energy of reaction is that of the products' lowest form found. Where the film relaxed lower once the gas was taken away, energies count from that. Rates are for one bond, by harmonic transition-state theory, with no tunnelling or back reaction. Only the molecule, M, X and X's own H vibrate, none more softly than 60 cm⁻¹. A prefactor goes with the barrier as given, and so holds the zero-point term. The rate at 1 bar is the rate once there times the chance that a molecule is there, in equilibrium with an ideal gas, and free energies have each gas at 1 bar. The film needn't last at these temperatures.", "search": "The cells have 167 such bonds. The potential searched 24 at random, and 24 more whose tops or products were their cell's lowest in a quicker look at the rest. At the random ones it found products that didn't last at 8, other bonds reacting too or instead at 7, the molecule falling apart once it was put there at 4, no path at 3, the molecule splitting at another bond first at 1 and a saddle at 1. Those counts aren't DFT's.", "summary_eV": {"the lowest top over the free gas": {"r²SCAN+rVV10": 1.16, "r²SCAN": 1.64, "rev-vdW-DF2": 1.36, "PBE0-D3(BJ)": 1.15, "note": "Of the 5 bonds studied, the molecule falls apart from a start with the bond already open at 3. The lowest start from which it falls apart lies about 1.6 eV over the free gas, in r²SCAN+rVV10. M and X stay bonded."}, "the barrier at the bond with the lowest top": {"r²SCAN+rVV10": 0.19, "r²SCAN": 0.18, "rev-vdW-DF2": 0.17, "PBE0-D3(BJ)": 0.19, "note": "Of the 5 bonds studied, the molecule falls apart from a start with the bond already open at 3. M and X stay bonded."}, "the lowest energy of reaction": {"r²SCAN+rVV10": -0.32, "r²SCAN": 0.16, "rev-vdW-DF2": -0.04, "PBE0-D3(BJ)": -0.42, "note": "M and X stay bonded."}, "a typical top over the free gas": {"note": "Of the 3 typical bonds studied, the molecule falls apart from a start with the bond already open at 2."}, "a typical barrier": {"note": "None is given at a metal, where it would mostly measure dragging a bound molecule from another cation to a crowded bond."}, "a typical energy of reaction": {"r²SCAN+rVV10": 1.45, "r²SCAN": 1.93, "rev-vdW-DF2": 1.83, "PBE0-D3(BJ)": 1.42, "note": "It's over 3 bonds. The potential found a path of this reaction's own at only 5 of 24 random bonds. A doubt at one of them: With the gas taken from the path's start, the film relaxes to a form 0.11 eV over its first, so energies over the bare film may be too high by as much."}}, "methods_agree_on": {"the sign of the lowest energy of reaction": false, "the sign of a typical energy of reaction": true, "the order of the bonds' tops": true, "the order of their energies of reaction": true}, "bonds": [{"cell": 1, "atoms_M_and_X": [103, 73], "chosen_for": "being typical", "outcome": "With the bond already open, the molecule falls apart. It was let go from a structure that the potential had relaxed with the molecule held together, which is no minimum, and which r²SCAN+rVV10 at 400 eV puts about 4.0 eV over the free gas. The products' lowest form is 0.76 eV under the path's own end.", "over_the_free_gas_and_the_bare_film_eV": {"products": {"r²SCAN+rVV10": 1.88, "r²SCAN": 2.34, "rev-vdW-DF2": 2.24, "PBE0-D3(BJ)": 1.77}}, "r²SCAN+rVV10": {"zero-point_energies_to_add_eV": {"products": 0.18}, "bare_film": {"M's_neighbours_Å": "O 1.93, O 1.96, O 2.01, O 2.07", "X's_neighbours_Å": "Zn 2.01, In 2.14, Zn 2.16, In 2.19", "angles_at_X_from_M_degrees": [107, 118, 127], "distances_Å": {"M–X": 2.01}, "Bader_charges": {"M": 1.27, "X": -1.28}, "gap_at_Γ_eV": {"r²SCAN+rVV10": 1.49, "PBE0-D3(BJ)": 3.42}}, "products": {"distances_Å": {"M–X": 4.11, "M–Y": 2.29, "Y–H": 2.3, "X–H": 0.97}, "Bader_charges": {"M": 1.22, "X": -1.27, "Y": -0.57, "H": 0.59}, "Y's_neighbours_Å": "H 1.36, Zn 2.29, Ga 2.42, In 2.58", "other_bonds_changed": {"made": {"Ga–O": 2, "Ga–S(Y)": 1, "In–S(Y)": 1, "In–O": 1, "O–Zn(M)": 2, "O–Zn": 1}, "parted": {"Ga–O": 1, "In–O": 2, "O–Zn(M)": 2, "O–Zn": 1}}, "gap_at_Γ_eV": {"r²SCAN+rVV10": 1.37, "PBE0-D3(BJ)": 3.18}}, "atoms_about_M_in_the_products_Å": "Zn(M) 0.00 0.00 0.00; O -1.82 -0.71 0.42; O 0.29 -1.24 -1.56; O 0.37 1.66 -1.33; O 1.03 -1.41 1.27; S(Y) -0.09 1.67 1.56; H -1.30 2.03 1.02; In -1.04 -2.57 -0.30; Zn 1.73 0.27 -2.22; O 2.78 0.61 -0.33; H(H) -2.18 0.88 2.08; In 1.74 2.62 0.00; In -3.43 0.32 -0.40; O 2.40 1.17 2.23; O -2.52 2.43 -0.27; Ga 1.13 1.51 3.64; O(X) -2.78 1.11 2.82; O 0.35 4.46 0.71; In -2.26 -0.48 4.28; In -2.14 2.74 4.13; Zn -5.12 0.35 2.59; O -4.26 -0.97 3.84; O -2.34 1.25 5.61; O -5.46 2.25 2.81", "rates": {"25 °C": {"free_energy_of_reaction_eV": 2.54}, "400 °C": {"free_energy_of_reaction_eV": 3.21}, "900 °C": {"free_energy_of_reaction_eV": 4.04}}}}, {"cell": 2, "atoms_M_and_X": [93, 51], "chosen_for": "being typical", "outcome": "The path has one saddle. The products' lowest form is 0.50 eV under the path's own end.", "over_the_free_gas_and_the_bare_film_eV": {"before the top": {"r²SCAN+rVV10": 3.7, "r²SCAN": 4.16, "rev-vdW-DF2": 3.91, "PBE0-D3(BJ)": 3.7}, "top": {"r²SCAN+rVV10": 4.04, "r²SCAN": 4.5, "rev-vdW-DF2": 4.26, "PBE0-D3(BJ)": 4.01}, "products": {"r²SCAN+rVV10": 0.9, "r²SCAN": 1.37, "rev-vdW-DF2": 1.32, "PBE0-D3(BJ)": 0.81}}, "barrier_eV": {"r²SCAN+rVV10": 0.35, "r²SCAN": 0.34, "rev-vdW-DF2": 0.35, "PBE0-D3(BJ)": 0.31}, "r²SCAN+rVV10": {"zero-point_energies_to_add_eV": {"before the top": 0.16, "top": 0.08, "products": 0.19}, "top's_imaginary_wavenumber_with_the_rest_of_the_film_held_per_cm": 668, "bare_film": {"M's_neighbours_Å": "O 1.92, O 1.94, O 1.99, O 2.03", "X's_neighbours_Å": "Ga 1.79, Zn 1.92, In 2.17", "angles_at_X_from_M_degrees": [110, 113], "distances_Å": {"M–X": 1.92}, "Bader_charges": {"M": 1.29, "X": -1.28}, "gap_at_Γ_eV": {"r²SCAN+rVV10": 1.32, "PBE0-D3(BJ)": 3.24}}, "before the top": {"distances_Å": {"M–X": 2.0, "M–Y": 2.22, "Y–H": 1.34, "X–H": 2.61}, "Bader_charges": {"M": 1.19, "X": -1.28, "Y": 0.13, "H": 0.09}, "Y's_neighbours_Å": "H 1.34, H 1.38, Zn 2.22, In 2.83, In 3.03", "other_bonds_changed": {"made": {"In–S(Y)": 1}, "parted": {"O–Zn(M)": 1}}, "gap_at_Γ_eV": {"r²SCAN+rVV10": 0.96, "PBE0-D3(BJ)": 2.68}}, "top": {"distances_Å": {"M–X": 2.16, "M–Y": 2.26, "Y–H": 1.44, "X–H": 1.54}, "Bader_charges": {"M": 1.19, "X": -1.26, "Y": -0.1, "H": 0.3}, "other_bonds_changed": {"made": {"In–S(Y)": 1}, "parted": {"O–Zn(M)": 1}}, "gap_at_Γ_eV": {"r²SCAN+rVV10": 0.91, "PBE0-D3(BJ)": 2.62}}, "products": {"distances_Å": {"M–X": 3.77, "M–Y": 2.26, "Y–H": 2.92, "X–H": 0.98}, "Bader_charges": {"M": 1.23, "X": -1.3, "Y": -0.58, "H": 0.63}, "Y's_neighbours_Å": "H 1.36, Zn 2.26, Ga 2.41, In 2.54", "other_bonds_changed": {"made": {"Ga–S(Y)": 1, "In–S(Y)": 1, "In–O": 2, "O–Zn(M)": 1}, "parted": {"In–O": 1, "O–Zn(M)": 1, "O–Zn": 1}}, "gap_at_Γ_eV": {"r²SCAN+rVV10": 1.31, "PBE0-D3(BJ)": 3.24}}, "atoms_about_M_at_the_top_Å": "Zn(M) 0.00 0.00 0.00; O 1.19 0.71 1.27; O -1.00 0.29 -1.68; O(X) 0.75 -1.94 0.59; H(H) -0.65 -1.71 1.19; S(Y) -1.85 -1.13 0.64; H -1.51 -1.90 -0.46; Zn 2.72 0.24 0.14; O 2.13 0.16 -1.77; Zn 0.48 -0.03 -2.92; Ga 0.25 -3.09 -0.74; O -2.44 -0.08 2.45; In -2.95 -0.59 -1.80; In 2.05 -1.94 2.31; Zn -3.93 0.65 1.29; O 0.45 -2.23 3.55; O -2.63 -3.34 1.81; O -3.96 -2.31 -0.79; O 1.57 -4.35 -0.85; In -3.42 -1.84 3.08; O 3.00 -3.64 1.56", "rates": {"25 °C": {"log10_prefactor_per_s": 14.0, "log10_rate_once_there_per_s": 8.1, "log10_rate_at_1_bar_per_s": -65.4, "its_range_over_the_methods": [-73.2, -64.8], "free_energy_of_reaction_eV": 1.59}, "400 °C": {"log10_prefactor_per_s": 13.4, "log10_rate_once_there_per_s": 10.8, "log10_rate_at_1_bar_per_s": -26.9, "its_range_over_the_methods": [-30.3, -26.6], "free_energy_of_reaction_eV": 2.27}, "900 °C": {"log10_prefactor_per_s": 13.3, "log10_rate_once_there_per_s": 11.8, "log10_rate_at_1_bar_per_s": -13.6, "its_range_over_the_methods": [-15.6, -13.4], "free_energy_of_reaction_eV": 3.13}}}}, {"cell": 2, "atoms_M_and_X": [94, 89], "chosen_for": "a low top", "outcome": "The intact molecule has a shallow minimum there, from which a scan found no hump of over 0.06 eV. The products' lowest form is 0.11 eV under the path's own end.", "over_the_free_gas_and_the_bare_film_eV": {"before the top": {"r²SCAN+rVV10": 1.59, "r²SCAN": 2.06, "rev-vdW-DF2": 1.87, "PBE0-D3(BJ)": 1.49}, "products": {"r²SCAN+rVV10": 0.25, "r²SCAN": 0.74, "rev-vdW-DF2": 0.62, "PBE0-D3(BJ)": 0.19}}, "r²SCAN+rVV10": {"zero-point_energies_to_add_eV": {"before the top": 0.11, "products": 0.16}, "bare_film": {"M's_neighbours_Å": "O 1.91, O 1.98, O 2.00, O 2.00", "X's_neighbours_Å": "Ga 1.89, Zn 1.94, Zn 2.00, In 2.27", "angles_at_X_from_M_degrees": [111, 120, 122], "distances_Å": {"M–X": 2.0}, "Bader_charges": {"M": 1.29, "X": -1.28}, "gap_at_Γ_eV": {"r²SCAN+rVV10": 1.32, "PBE0-D3(BJ)": 3.24}}, "before the top": {"distances_Å": {"M–X": 2.7, "M–Y": 3.36, "Y–H": 1.37, "X–H": 2.07}, "Bader_charges": {"M": 1.28, "X": -1.26, "Y": -0.03, "H": 0.04}, "Y's_neighbours_Å": "H 1.35, H 1.37, In 2.54, Zn 2.57", "other_bonds_changed": {"made": {"In–S(Y)": 1, "In–O": 2, "Zn–S(Y)": 1}, "parted": {"In–O": 2, "O–Zn": 1}}, "gap_at_Γ_eV": {"r²SCAN+rVV10": 1.39, "PBE0-D3(BJ)": 3.2}}, "products": {"distances_Å": {"M–X": 3.26, "M–Y": 2.5, "Y–H": 2.72, "X–H": 1.01}, "Bader_charges": {"M": 1.26, "X": -1.32, "Y": -0.62, "H": 0.66}, "Y's_neighbours_Å": "H 1.37, Zn 2.34, In 2.48, Zn 2.50", "other_bonds_changed": {"made": {"Ga–O": 1, "In–O": 4, "In–S(Y)": 1, "O–Zn(M)": 1, "Zn–S(Y)": 1}, "parted": {"Ga–O": 1, "In–O": 3, "O–Zn": 1}}, "gap_at_Γ_eV": {"r²SCAN+rVV10": 1.16, "PBE0-D3(BJ)": 2.99}}, "atoms_about_M_in_the_products_Å": "Zn(M) 0.00 0.00 0.00; O 0.37 1.81 -0.63; O -0.89 -1.71 0.42; O 1.59 -0.41 1.19; O 0.95 -1.15 -1.48; H(H) 0.36 2.18 0.97; S(Y) -1.93 0.77 1.40; Ga 2.37 -1.33 -0.28; Ga -1.16 2.74 -1.05; Zn -2.15 -1.52 1.85; O(X) 0.30 2.67 1.85; H -2.46 1.82 2.11; Zn 1.90 2.89 -1.43; In -3.71 0.44 -0.30; Ga 0.95 2.04 3.54; O -1.81 3.82 0.25; O 2.72 2.54 2.60; O -0.76 1.51 4.25; Zn -1.26 3.88 2.11; O 1.36 4.61 -0.46; In 1.83 4.29 1.57; O 0.04 5.25 2.46", "rates": {"25 °C": {"free_energy_of_reaction_eV": 0.92}, "400 °C": {"free_energy_of_reaction_eV": 1.61}, "900 °C": {"free_energy_of_reaction_eV": 2.49}}}}, {"cell": 2, "atoms_M_and_X": [103, 52], "chosen_for": "being typical", "outcome": "With the bond already open, the molecule falls apart. It was let go from a structure that the potential had relaxed with the molecule held together, which is no minimum, and which r²SCAN+rVV10 at 400 eV puts about 3.2 eV over the free gas. The products' lowest form is 0.38 eV under the path's own end.", "over_the_free_gas_and_the_bare_film_eV": {"products": {"r²SCAN+rVV10": 1.59, "r²SCAN": 2.08, "rev-vdW-DF2": 1.92, "PBE0-D3(BJ)": 1.66}}, "r²SCAN+rVV10": {"zero-point_energies_to_add_eV": {"products": 0.17}, "bare_film": {"M's_neighbours_Å": "O 2.02, O 2.03, O 2.06, O 2.12, O 2.15", "X's_neighbours_Å": "Ga 1.98, Zn 2.06, In 2.14, In 2.24", "angles_at_X_from_M_degrees": [95, 104, 125], "distances_Å": {"M–X": 2.06}, "Bader_charges": {"M": 1.34, "X": -1.28}, "gap_at_Γ_eV": {"r²SCAN+rVV10": 1.32, "PBE0-D3(BJ)": 3.24}}, "products": {"distances_Å": {"M–X": 3.17, "M–Y": 2.47, "Y–H": 2.11, "X–H": 0.98}, "Bader_charges": {"M": 1.25, "X": -1.3, "Y": -0.55, "H": 0.59}, "Y's_neighbours_Å": "H 1.34, Zn 2.27, Zn 2.47, Ga 2.52", "other_bonds_changed": {"made": {"Ga–O": 2, "Ga–S(Y)": 1, "In–O": 3, "O–Zn(M)": 1, "Zn–S(Y)": 1}, "parted": {"Ga–O": 1, "In–O": 2, "O–Zn": 1, "O–Zn(M)": 1}}, "gap_at_Γ_eV": {"r²SCAN+rVV10": 1.26, "PBE0-D3(BJ)": 3.17}}, "atoms_about_M_in_the_products_Å": "Zn(M) 0.00 0.00 0.00; O 0.23 0.28 -1.95; O -1.36 1.42 -0.34; O 1.33 -1.38 0.60; O -1.20 -0.74 1.45; S(Y) 1.10 1.87 1.19; H 0.37 2.51 0.25; H(H) 2.42 0.81 -0.08; Zn -1.18 -1.33 -2.17; O(X) 3.04 0.49 -0.76; In 1.95 -0.65 -2.71; O 2.79 -2.20 -1.52; Ga 3.72 -1.29 -0.07; Ga 0.52 2.79 3.46; Zn 2.79 3.38 1.03; O 4.25 -0.55 1.58; O 2.71 3.62 -0.87; O 2.21 2.05 3.63; In 3.73 2.16 -2.01; O 3.74 0.50 -3.29; O 5.31 -1.27 -1.14", "rates": {"25 °C": {"free_energy_of_reaction_eV": 2.26}, "400 °C": {"free_energy_of_reaction_eV": 2.91}, "900 °C": {"free_energy_of_reaction_eV": 3.74}}}, "doubts": ["Some of these results are doubtful; see the notes after them."], "notes_on_the_results": {"doubts": ["With the gas taken from the path's start, the film relaxes to a form 0.11 eV over its first, so energies over the bare film may be too high by as much."]}}, {"cell": 3, "atoms_M_and_X": [96, 62], "chosen_for": "a low top", "no_result": "r²SCAN+rVV10 gave no result here. The products fell back."}, {"cell": 3, "atoms_M_and_X": [96, 89], "chosen_for": "a low top and low products", "outcome": "The path has one saddle. The molecule rests on another atom than M, and the barrier includes its move from there, where it may split more easily. M and X stay bonded in the products.", "over_the_free_gas_and_the_bare_film_eV": {"before the top": {"r²SCAN+rVV10": 0.98, "r²SCAN": 1.46, "rev-vdW-DF2": 1.19, "PBE0-D3(BJ)": 0.96}, "top": {"r²SCAN+rVV10": 1.16, "r²SCAN": 1.64, "rev-vdW-DF2": 1.36, "PBE0-D3(BJ)": 1.15}, "products": {"r²SCAN+rVV10": -0.32, "r²SCAN": 0.16, "rev-vdW-DF2": -0.04, "PBE0-D3(BJ)": -0.42}}, "barrier_eV": {"r²SCAN+rVV10": 0.19, "r²SCAN": 0.18, "rev-vdW-DF2": 0.17, "PBE0-D3(BJ)": 0.19}, "r²SCAN+rVV10": {"zero-point_energies_to_add_eV": {"before the top": 0.12, "top": 0.03, "products": 0.19}, "top's_imaginary_wavenumber_with_the_rest_of_the_film_held_per_cm": 579, "bare_film": {"M's_neighbours_Å": "O 1.97, O 1.97, O 1.98, O 2.11", "X's_neighbours_Å": "Zn 1.96, Zn 1.97, In 2.18, In 2.55", "angles_at_X_from_M_degrees": [84, 113, 166], "distances_Å": {"M–X": 1.97}, "Bader_charges": {"M": 1.29, "X": -1.28}, "gap_at_Γ_eV": {"r²SCAN+rVV10": 1.43, "PBE0-D3(BJ)": 3.34}}, "before the top": {"distances_Å": {"M–X": 1.98, "M–Y": 3.05, "Y–H": 1.36, "X–H": 2.44}, "Bader_charges": {"M": 1.28, "X": -1.28, "Y": 0.01, "H": -0.01}, "Y's_neighbours_Å": "H 1.35, H 1.36, Zn 2.76, In 2.89", "other_bonds_changed": {"made": {"In–S(Y)": 1}}, "gap_at_Γ_eV": {"r²SCAN+rVV10": 1.34, "PBE0-D3(BJ)": 3.15}}, "top": {"distances_Å": {"M–X": 2.03, "M–Y": 2.9, "Y–H": 1.51, "X–H": 1.52}, "Bader_charges": {"M": 1.29, "X": -1.26, "Y": -0.3, "H": 0.3}, "other_bonds_changed": {"made": {"Zn–S(Y)": 1}}, "gap_at_Γ_eV": {"r²SCAN+rVV10": 1.31, "PBE0-D3(BJ)": 3.13}}, "products": {"distances_Å": {"M–X": 2.17, "M–Y": 2.61, "Y–H": 2.86, "X–H": 0.99}, "Bader_charges": {"M": 1.29, "X": -1.32, "Y": -0.49, "H": 0.63}, "Y's_neighbours_Å": "H 1.35, Zn 2.46, Zn 2.61, In 2.90", "other_bonds_changed": {"made": {"In–S(Y)": 1, "Zn–S(Y)": 1}}, "gap_at_Γ_eV": {"r²SCAN+rVV10": 1.07, "PBE0-D3(BJ)": 2.74}}, "atoms_about_M_at_the_top_Å": "Zn(M) 0.00 0.00 0.00; O -0.48 0.07 1.87; O 0.80 1.84 -0.02; O 0.92 -1.65 -0.69; O(X) -1.64 -0.43 -1.12; H(H) -0.77 0.53 -1.92; O 2.63 -0.06 0.80; Zn -0.57 -1.85 -2.03; S(Y) 0.44 0.93 -2.72; Ga 2.59 1.50 -0.11; H 0.91 2.01 -2.08; In -3.54 -0.41 0.08; O -0.25 -1.22 -3.83; O -2.52 2.38 -2.15; Zn -1.02 2.92 -3.24; In -3.60 -1.73 -2.76; In 1.79 -0.83 -4.66; O 2.64 1.26 -4.59; O -0.69 2.31 -5.09", "rates": {"25 °C": {"log10_prefactor_per_s": 14.0, "log10_rate_once_there_per_s": 10.8, "log10_rate_at_1_bar_per_s": -15.9, "its_range_over_the_methods": [-24.0, -15.8], "free_energy_of_reaction_eV": 0.36}, "400 °C": {"log10_prefactor_per_s": 13.3, "log10_rate_once_there_per_s": 11.9, "log10_rate_at_1_bar_per_s": -4.8, "its_range_over_the_methods": [-8.4, -4.7], "free_energy_of_reaction_eV": 1.02}, "900 °C": {"log10_prefactor_per_s": 13.1, "log10_rate_once_there_per_s": 12.3, "log10_rate_at_1_bar_per_s": -0.8, "its_range_over_the_methods": [-2.9, -0.8], "free_energy_of_reaction_eV": 1.88}}}}], "run_times": ["r²SCAN+rVV10 relaxation of the film alone, in VASP, 3 runs (105 atoms): 842 to 3,823 s each on 16 vCPUs (AMD EPYC).", "a search for the reaction's paths with the learned potential PET-MAD and D3(BJ), 3 runs (108 atoms): 3,254 to 5,923 s each on 8 vCPUs (Intel Xeon).", "r²SCAN+rVV10 search for the saddle and its two sides, in VASP, with the learned potential PET-MAD choosing the steps, 6 runs (108 atoms): 3,847 to 19,899 s each on 16 vCPUs (AMD EPYC, Intel Xeon).", "r²SCAN+rVV10 relaxation of the products, in VASP, with the learned potential PET-MAD choosing the steps, 6 runs (108 atoms): 544 to 1,956 s each on 16 vCPUs (AMD EPYC, Intel Xeon).", "single points in r²SCAN+rVV10, then rev-vdW-DF2, then r²SCAN, then PBE0-D3(BJ), in VASP, 14 runs (3 to 108 atoms): 213 to 14,353 s each on 16 vCPUs (AMD EPYC, Intel Xeon).", "r²SCAN+rVV10 vibrations of the reacting atoms, by finite differences, in VASP, 15 runs (105 to 108 atoms): 1,682 to 9,047 s each on 16 vCPUs (AMD EPYC, Intel Xeon).", "r²SCAN+rVV10 single points with no spin, opposed spins and as a triplet, in VASP, 7 runs (108 atoms): 1,596 to 6,162 s each on 16 vCPUs (AMD EPYC, Intel Xeon).", "r²SCAN+rVV10 relaxation of the film once the gas is taken out, in VASP, with the learned potential PET-MAD choosing the steps, 5 runs (105 atoms): 2,274 to 7,466 s each on 16 vCPUs (AMD EPYC, Intel Xeon).", "r²SCAN+rVV10 relaxation and vibrations of the free gas, in VASP (3 atoms): 383 s on 16 vCPUs (AMD EPYC)."]}